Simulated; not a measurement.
{"formula": "AlSb", "space_group": "F-43m", "property": "point defect", "of": {"defect": "Ti on Al's site"}, "method": {"name": "HSE06 supercell at one k-point, with the atoms relaxed from where r²SCAN+rVV10 left them after a search in PBEsol, and corrected for its size, with r²SCAN+rVV10's changes of energy in a larger supercell of 128 atoms", "program": "VASP 6.6.1, with our DFT code for the band gap and the permittivities, and pydefect 0.10.1 for the correction", "known_error": "Twenty donors' levels were 0.13 eV from measured ones on average, but the eight deeper than 0.1 eV were 0.3 off and the worst 1.2; those tests had no larger supercell and no relaxation in the hybrid."}, "notes": ["Charges from +1 to −3 were calculated, in a supercell of 54 atoms whose images lie 13.1 Å apart. There, at one mean-value k-point, away from Γ, VASP relaxed 16 defect structures with PBEsol, and then, with r²SCAN+rVV10, the best at each charge that the defect held. A relaxation stops, often at its first step in the second functional, once it is predicted to gain under 4 meV more in the first or 8 meV in the second, and that gain is counted. One that runs out of steps may have up to 50 meV left. The size correction (after Kumagai and Oba) uses a static permittivity of 11.4.", "Where Ti has a partly filled d or f shell, its levels are less sure, since its starting structures and spins are r²SCAN's, and a hybrid too can misplace such a shell.", "Each charge's spin was chosen in PBEsol, at a k-point that splits degenerate levels, so a higher one may be the true one. Only the nearest neighbours are listed, so longer bonds may be left out.", "The remaining notes are on the crystal's structure and ground state.", "The gap in r²SCAN+rVV10 is typically 20 to 30% too narrow, by our tests.", "With spin–orbit coupling a gap in r²SCAN+rVV10 is usually too narrow, so it needn't be nearer the real one than the gap without."], "structure": {"cell": {"a": 6.158}, "sites": [["Al", "4a", 0, 0, 0], ["Sb", "4c", 0.25, 0.25, 0.25]], "relaxed_in": "r²SCAN+rVV10", "starting_structure": "a measured one from the Crystallography Open Database"}, "values": {"host_band_gap_eV": 1.76, "stable_charges": [1, 0, -1], "transition_levels": [{"charges": "+1/0", "above_valence_band_eV": 0.15, "below_conduction_band_eV": 1.61}, {"charges": "0/-1", "above_valence_band_eV": 1.01, "below_conduction_band_eV": 0.75}], "capture_of_a_carrier": {"charge_before": -1, "captures": "hole", "zero_phonon_line_eV": 1.01, "relaxation_energy_eV": 0.09, "mean_phonon_energy_meV": null, "huang_rhys_factor": null, "classical_barrier_to_nonradiative_capture_eV": null, "emission_peak_if_radiative_eV": 0.92, "emission_width_at_300_K_eV": 0.16}}, "ground_state": {"method": "r²SCAN+rVV10", "program": "our DFT code", "energy_above_hull_meV_per_atom": 0, "magnetic_order": "none"}, "notes_on_the_results": {"notes": ["VASP then relaxed the perfect cell and four of the defect's structures in HSE06, on the same lattice but without dispersion forces. The perfect cell's atoms hardly moved. The valence-band top is the perfect cell's highest level, moved by r²SCAN's step from its k-point to the true top, and the gap of 1.8 eV is HSE06's by our DFT code. These values leave out spin–orbit coupling, which narrows the ground state's gap by 0.21 eV.", "With r²SCAN+rVV10, VASP also relaxed the states that are stable or nearly so in a larger supercell, of 128 atoms whose images lie 17.4 Å apart, and corrected them likewise. That changed their energies by 0.00 eV at +1, −0.01 eV at 0 and −0.04 eV at −1. HSE06 wasn't run in that cell, and its energies at those charges are given the same changes.", "As the Fermi level rises through the gap, the defect's charge goes from +1 to 0, then −1. (+1/0) lies 0.15 eV above the valence-band top and 1.61 eV below the conduction-band bottom. (0/−1) lies 1.01 eV above the valence-band top and 0.75 eV below the conduction-band bottom.", "Counting from the valence-band top, the study from r²SCAN+rVV10's energies, in the same gap, has (+1/0) at 0.45 eV; (0/−1) at 1.04 eV.", "At a charge of +1, it has 4 Sb at 2.69 Å, where Al had 4 Sb at 2.67 Å. At a charge of 0, with one unpaired electron and 88% of the atoms' spin on one Ti, it has 4 Sb at 2.73 Å, where Al had 4 Sb at 2.67 Å. At a charge of −1, with two unpaired electrons and 92% of the atoms' spin on one Ti, it has 4 Sb at 2.74 Å, where Al had 4 Sb at 2.67 Å.", "The defect's own relaxation in HSE06 gained 0.00 eV at +1, 0.01 eV at 0, 0.01 eV at −1 and 0.03 eV at −3.", "At a charge of −1 the defect can capture a hole from the valence-band top, which frees 1.01 eV. The atoms then move, by 1.5 amu^½ Å in mass-weighted distance, and give 0.09 eV to phonons, so the emission peaks at 0.92 eV. They relax too little within the cell for the phonons' energy to be told from noise, but by a classical estimate the band is 0.16 eV wide at half its height at 300 K. As it came, that energy is 35 meV, for a Huang–Rhys factor of 2.7, which is only for information. The two states' parabolas cross 2.2 eV up, which is the classical barrier to capture without light. Any error in HSE06's gap passes into these energies. With so little relaxation the barrier can't be told from noise either. In our one test, HSE06 put the emission of C in GaN 0.6 eV too low."]}, "run_times": {"this_property": ["Our DFT code, r²SCAN single point, 2 runs (2 atoms): 2 s (6×6×6 k-mesh) and 2 s (9×9×9 k-mesh) on 4 vCPUs (AMD EPYC).", "Our DFT code, r²SCAN single point with band energies, 3 runs (2 atoms): from 2 s (6×6×6 k-mesh, bands at 46 k-points) to 3 s (6×6×6 k-mesh, bands at 19 k-points) on 4 vCPUs (AMD EPYC), summing to 7 s.", "Our DFT code, HSE06 single point with band energies (2 atoms, 6×6×6 k-mesh, bands at 3 k-points): 6 s on 16 vCPUs (AMD EPYC).", "Our DFT code, r²SCAN DFPT Γ-point phonons, permittivity and Born charges with their ground state (2 atoms, 6×6×6 k-mesh, 11×11×11 k-mesh for the density and further k-points of its own for the field's response): 11 s on 4 vCPUs (AMD EPYC).", "pydefect, finite-size charge corrections, 23 runs: 1 to 3 s each on 4 vCPUs, summing to 53 s.", "Its runs, timed or not, include those on the perfect crystal, and the semilocal search for the defect's structures."]}}